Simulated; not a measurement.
{"title": "Diffusion of Mn through OsAl, by Al vacancies", "series": ["Guests in OsAl, on the Al site", "Mn in intermetallic compounds, on a host atom's site"], "method": "Plane-wave PAW DFT in our DFT code, in a neutral periodic cell of the ideal crystal, of fixed size, at 0 K, with no zero-point energy or spin–orbit coupling. The learned potentials PET-MAD-S 1.6 and PET-OMat-S 1.0 proposed starting structures, and give none of the values. r²SCAN relaxed them with quicker settings: a 2×2×2 k-mesh, a smearing of 0.2 eV, coarser grids, larger cores for a host's late metals, and plane waves that fade out around 390 eV. r²SCAN's energies are single points at those structures, on a 5×5×5 mesh (interpolated from a coarser one) with that cutoff at 570 eV and a search for lower electronic and magnetic states, and are extrapolated from a smearing of 0.1 eV to none. PBEsol, RPBE and optB86b-vdW gave single points on the coarse mesh, with spin only where r²SCAN has moments and with those structures stretched to each one's own lattice, and take r²SCAN's correction for the mesh.", "search": "As the barrier was high, each potential led a search of its own. In the one that is kept, the potential found 14 forms and tried 85 paths between them. Over both, r²SCAN made 37 relaxations, screened the saddles that could matter by single points, and made 15 climbing-image elastic bands, from bent starts. No saddle's vibrations were calculated. The search allows one vacancy, within 5.4 Å of the guest, and at most one host atom on a wrong site, so it leaves out clusters of vacancies. This is diffusion through the perfect lattice, while in a real film grain boundaries are often much faster.", "definitions": "The migration barrier is the highest saddle of the lowest path found on which the guest can travel without end, over the defect's lowest form. The pair has to travel as a whole, so the vacancy must also get round the guest, or leave it and come back. A binding energy is positive where the two attract. The activation energies are the highest saddle over the lone guest on its site, with and without the cost of making the vacancy, and hold at low temperature while few guests are paired. But where a vacancy costs less than the binding energy, most guests on these sites are paired in equilibrium, so the one with equilibrium vacancies counts from the pair, and equals the migration barrier. Clusters aren't allowed for. A guest that prefers another sort of site has to pay that difference too. A removed host atom goes to a reservoir at either of two limits. Each is where the host meets that pure element (hexagonal close-packed Os; face-centred cubic Al) or, if that comes first, where the other element's vacancies cost nothing. Each method has its own limits, which are named as in r²SCAN. These are outer bounds, which ignore antisites, the host's other compounds and any that the guest would form. A relaxation volume is by how much the defect would swell a free crystal, and directions are on the conventional cell's three axes.", "known_errors": "Against measurements, the main method's activation energies with equilibrium vacancies, taken at a pure element's chemical potential or midway between the two and not at these records' narrower limits, were 51% off on average (2.25 eV, and at worst 101% too high, for Mo in MoSi₂) for 10 cases in TiC, ZrC, NbC, NiAl, MoSi₂, TiSi₂, CoSi₂ and TiN, and 9 were too high. That misses our mark for the values. The other functionals erred alike. The cell's size and the search's limits explain a part. The rest, which wasn't tested, is probably that real samples are off stoichiometry, and diffuse by clusters of defects or along boundaries. So diffusion in a real film may be many decades faster. The barrier wasn't checked apart from the other terms. In tests, a final mesh 1.6 times as dense moved 9 barriers by 0.01 eV on average (0.4% of their size, and 0.03 eV at most), and 21 vacancies' formation energies by 0.03 eV on average (1.4% of their size, and 0.13 eV at most). Cells of twice the size moved 14 barriers by 0.09 eV on average (3.0% of their size, and 0.39 eV at most), and 12 vacancies' formation energies by 0.07 eV on average (2.3% of their size, and 0.29 eV at most). VASP in our DFT code's place moved 7 barriers by 0.01 eV on average (0.3% of their size, and 0.02 eV at most), and 4 vacancies' formation energies by 0.01 eV on average (0.3% of their size, and 0.02 eV at most). The search can miss a lower path or form. Of 53 routes that a test searched again, twice as hard and with other potentials, 4 ended with a saddle or a resting form over 0.1 eV lower, and 2 with one that much higher, by up to 23% of the barrier. Binding energies are less sure in proportion. The denser mesh moved 7 of them by 0.03 eV on average (9% of their size, and 0.06 eV at most), and the larger cells moved 10 by 0.04 eV (10%, and 0.14 eV at most).", "host": {"name": "OsAl", "structure": "CsCl type", "space_group": "Pm-3m (221)", "r²SCAN lattice constants, Å": [2.998, 2.998, 2.998], "r²SCAN bulk modulus, GPa": 253, "supercell": "108 sites, at least 12.72 Å from their images", "formation energy, eV per atom": {"r²SCAN": -0.44, "PBEsol": -0.35, "RPBE": -0.36, "optB86b-vdW": -0.37}, "r²SCAN mean Bader charges, e": {"Os": -2.29, "Al": 2.29}, "r²SCAN chemical potentials, in eV from the pure elements'": {"Os-rich": {"Os": 0.0, "Al": -0.89}, "Al-rich": {"Os": -0.89, "Al": 0.0}}}, "values": {"migration barrier, eV": {"r²SCAN": 5.03, "PBEsol": 4.85, "RPBE": 4.54, "optB86b-vdW": 4.62}, "vacancy's formation energy, eV": {"against pure Al": {"r²SCAN": 3.09, "PBEsol": 3.01, "RPBE": 2.78, "optB86b-vdW": 2.98}, "Os-rich": {"r²SCAN": 2.2, "PBEsol": 2.31, "RPBE": 2.06, "optB86b-vdW": 2.25}, "Al-rich": {"r²SCAN": 3.09, "PBEsol": 3.01, "RPBE": 2.78, "optB86b-vdW": 2.98}}, "activation energy with equilibrium vacancies, eV": {"Os-rich": {"r²SCAN": 7.23, "PBEsol": 7.15, "RPBE": 6.59, "optB86b-vdW": 6.86}, "Al-rich": {"r²SCAN": 8.12, "PBEsol": 7.85, "RPBE": 7.31, "optB86b-vdW": 7.6}}, "the lone vacancy": "It rebuilds itself, which gains 1.41 eV in r²SCAN with the quicker settings. Empty or shared site: Os. An atom of Os stands on a site of Al.", "binding energy of the lowest pair, eV": {"r²SCAN": 0.0, "PBEsol": 0.01, "RPBE": 0.01, "optB86b-vdW": 0.01}, "activation energy at a fixed concentration of vacancies, eV": {"r²SCAN": 5.03, "PBEsol": 4.84, "RPBE": 4.53, "optB86b-vdW": 4.61}, "the path's highest hop that moves the guest": {"in which": "an atom of Al moves 3.04 Å and the guest moves 2.45 Å", "its top over the lowest pair, eV": {"r²SCAN": 5.03, "PBEsol": 4.85, "RPBE": 4.54, "optB86b-vdW": 4.62}}, "directions": "That barrier is for travel in all three dimensions.", "agreement": "r²SCAN, PBEsol, RPBE and optB86b-vdW put the migration barrier from 4.54 to 5.03 eV, a spread of 10% of r²SCAN's value."}, "rates": {"about": "Each is log₁₀ of a rate in s⁻¹, as ν exp(−E/kT) with that functional's energy. ν is 6.4 THz, the frequency in a sine-shaped well of the limiting hop's r²SCAN height, length and mass. That leaves out the entropy and the number of equivalent hops, which can add two or more decades, and an error of 0.1 eV is 0.75 decades at 400 °C.", "one pair's passages over the highest saddle": {"100 °C": {"r²SCAN": -55.1, "PBEsol": -52.7, "RPBE": -48.6, "optB86b-vdW": -49.6}, "400 °C": {"r²SCAN": -24.8, "PBEsol": -23.5, "RPBE": -21.2, "optB86b-vdW": -21.8}, "800 °C": {"r²SCAN": -10.8, "PBEsol": -10.0, "RPBE": -8.5, "optB86b-vdW": -8.9}}}, "the lowest form, in r²SCAN": {"form": "The guest is on a site of Al, 0.02 Å from its centre. Empty or shared site: Os (5.0 Å from the guest). An atom of Os (4.3 Å from the guest) stands on a site of Al.", "guest's nearest atoms' distances, Å": {"Os": [2.56, 2.56, 2.57, 2.57, 2.57, 2.58, 2.59, 2.6], "Al": [2.99, 2.99, 3.01, 3.02, 3.02, 3.03]}, "guest's Bader charge, e": 0.83, "guest's Bader volume, Å³": 9.0, "guest's moment, μB": 2.68, "relaxation volume, Å³": -1.5, "atoms around the guest (x y z from it, Å)": "Os 1.48 -1.47 1.49; Os 1.48 -1.48 -1.49; Os 1.46 1.50 1.49; Os -1.50 -1.48 1.49; Os 1.45 1.52 -1.50; Os -1.50 -1.48 -1.49; Os -1.51 1.49 1.49; Os -1.53 1.50 -1.47; Al 2.99 0.01 -0.02; Al -0.01 -2.99 -0.01; Al -0.01 0.00 3.01; Al 0.00 -0.01 -3.02; Al -3.02 -0.03 0.00; Al -0.01 3.03 -0.02"}, "the highest saddle, in r²SCAN": {"on a hop in which": "an atom of Al moves 3.04 Å and the guest moves 2.45 Å", "guest's nearest atoms' distances, Å": {"Al": [2.39, 2.48, 2.54, 2.59, 2.66, 2.7], "Os": [2.62, 2.63, 2.77, 2.82, 3.01]}, "guest's Bader charge, e": -0.05, "guest's Bader volume, Å³": 13.2, "guest's moment, μB": 3.18, "relaxation volume, Å³": 3.4, "atoms around the guest (x y z from it, Å)": "Al -1.77 1.60 0.06; Al 1.28 -1.44 -1.55; Al 1.28 -1.41 1.69; Al 1.26 1.75 -1.45; Os -1.83 -1.12 1.51; Os 2.62 0.15 0.07; Al 1.26 1.72 1.59; Al -1.83 -1.38 -1.42; Os -0.30 -2.76 0.10; Os -0.35 0.23 -2.79; Os -0.34 0.22 2.98; Os -0.17 3.32 0.08"}, "path": {"about": "Energies here are r²SCAN's with the quicker settings, over form A, which is the lowest with the final ones. These hops can be repeated without end, and each round advances the guest by 4.24 Å along [0 1 1] on average.", "forms": {"A": {"energy, eV": 0.0, "form": "The guest is on a site of Al, 0.02 Å from its centre. Empty or shared site: Os (5.0 Å from the guest). An atom of Os (4.3 Å from the guest) stands on a site of Al."}, "B": {"energy, eV": 1.36, "form": "The guest is on a site of Al, 0.02 Å from its centre. Empty site: Al (4.2 Å from the guest)."}, "C": {"energy, eV": 1.4, "form": "The guest is on a site of Al, 0.02 Å from its centre. Empty site: Al (3.0 Å from the guest)."}, "D": {"energy, eV": 0.11, "form": "The guest is on a site of Al, 0.06 Å from its centre. Empty or shared site: Os (2.5 Å from the guest). An atom of Os (4.0 Å from the guest) stands on a site of Al."}, "E": {"energy, eV": 1.99, "form": "The guest is on a site of Os, 0.17 Å from its centre. Empty or shared site: Al (2.5 Å from the guest). An atom of Os (2.6 Å from the guest) stands on a site of Al."}}, "hops": [{"from": "A", "to": "B", "in which": "an atom of Os moves 2.18 Å", "top, eV": 2.12}, {"from": "B", "to": "C", "in which": "an atom of Al moves 3.08 Å", "top, eV": 4.02}, {"from": "C", "to": "B", "in which": "an atom of Al moves 3.08 Å", "top, eV": 4.02}, {"from": "B", "to": "D", "in which": "an atom of Os moves 2.23 Å", "top, eV": 2.17}, {"from": "D", "to": "E", "in which": "an atom of Al moves 3.04 Å and the guest moves 2.45 Å", "top, eV": 5.02}, {"from": "E", "to": "D", "in which": "an atom of Al moves 3.04 Å and the guest moves 2.45 Å", "top, eV": 5.02}, {"from": "D", "to": "B", "in which": "an atom of Os moves 2.23 Å", "top, eV": 2.17}, {"from": "B", "to": "A", "in which": "an atom of Os moves 2.18 Å", "top, eV": 2.12}]}, "run_times": ["r²SCAN relaxation of the perfect supercell, in our DFT code (108 atoms): 31 s on 16 vCPUs (AMD EPYC).", "r²SCAN single points at the full cutoff, on the fine mesh with a search for lower electronic states, and on the coarse mesh, in our DFT code, 7 runs (107 to 108 atoms): 32 to 50 s each on one H100.", "single points in PBEsol, RPBE, optB86b-vdW, in our DFT code, 4 runs (107 to 108 atoms): 12 to 81 s each on one H100.", "relaxations of a reference crystal or molecule in each functional, in our DFT code, 8 runs (1 to 2 atoms): 6 to 145 s each on 8 vCPUs (AMD EPYC, Intel Xeon).", "a search for forms and paths with the learned potential PET-MAD-S 1.6, which only proposes structures (107 atoms): 1,279 s on 8 vCPUs (AMD EPYC).", "a stretch of the search for the lowest path, which is many r²SCAN relaxations and elastic bands, in our DFT code, 2 runs (107 atoms): 284 to 330 s each on one H100.", "a search for forms and paths with the learned potential PET-OMat-S 1.0, which only proposes structures (107 atoms): 822 s on 8 vCPUs (AMD EPYC).", "a search for single sites' forms with the learned potential PET-MAD-S 1.6, which only proposes structures, 2 runs (107 to 108 atoms): 60 to 162 s each on 4 vCPUs (Intel Xeon).", "r²SCAN relaxations of one site, in our DFT code, 2 runs (107 to 108 atoms): 82 to 137 s each on 8 vCPUs (AMD EPYC)."]}